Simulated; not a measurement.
{"film": "amorphous Ga–Sn–Zn oxide (Ga:Sn:Zn = 1:2:4)", "defect": "one added H", "series": "Added H atoms in amorphous Ga–Sn–Zn oxide (Ga:Sn:Zn = 1:2:4), from site to site", "method": "Plane-wave PAW DFT in our DFT code, at the one k-point (¼, ¼, ¼) and at the film's own fixed lattice. r²SCAN found the structures, with the middle of a smooth cutoff at 330 eV in the searches and then at 540 eV. HSE06, DD-PBE0 and HISS are single points at those structures, at 510 eV. DD-PBE0 has 1/ε∞ = 0.275 of exact exchange, by the film's calculated ε∞, and HISS is a double range-separated hybrid. An even number of electrons was relaxed without spin, and then tested for a lower magnetic state in r²SCAN, but in the hybrids only at saddles with a narrow gap. \"HSE06, relaxed\" is no single point, but has each structure converged again in HSE06. At each charge DFT relaxed starting structures about the site, and for a full shell that stayed there a learned potential proposed more. The lowest form at the site was taken, which needn't be the lowest in the cell. Where hops were searched, it then settled, step by step, into any lower minimum that it reaches with its electrons kept, either over less than 0.2 eV or, if that minimum is no hop away, by a way no higher than its lowest hop. Values are for the settled form unless they say otherwise. H was searched throughout one sphere, of radius 3.5 Å about an O, so its forms lie at different places. At +1 it's a hydroxyl. At −1 it was searched as H⁻ on metal, and separately as a hydroxyl beside two electrons that metals trap within 4.2 Å of the H, and a level takes the lower of those in each method unless it says otherwise. That second search mostly began by drawing two metals together as the O between them made way, or by making room for a lone pair on any Sn, Sb or Ge. It had no learned potential, hops or settling, so how fast its form arises is unknown, and charge 0 wasn't started from it. A formation energy has the Fermi level at the conduction edge, counts O from ½O₂ and H from ½H₂ at rest, and has Kumagai and Oba's correction for a charge's images. A level (q/q′) is the Fermi level at which those charges tie. Levels are counted from the same method's conduction edge in the perfect cell, with its atoms at rest, so a negative one is in the gap and a positive one in the band. That edge is at Γ, from a 2×2×2 mesh. Electrons that spread over more than a quarter of the atoms are the band's, and give no value. Atoms' shares and charges, lengths and harmonic wavenumbers are r²SCAN's. A free energy adds the ideal gas and three modes for each atom that comes or goes, and no other change in the film's vibrations or edges. To see whether the glass itself had relaxed, each full shell's form was undone, with any missing O put back in the best of up to 25 holes. A form one hop away wasn't, and may include such a gain. It's the end of one of the lowest few hops, and others may end lower. A metal counts as bonded to O and to H within 2.35 and 2.2 Å for Ga, 2.6 and 2.35 Å for Sn and 2.5 and 2.25 Å for Zn. A bond to O is broken or made if it passes that by 0.15 Å on both sides. Coordinates are in Å from the O, the vacant site, the H or the middle of two H.", "film's_making": "The film is modelled by 6 cubic and periodic cells of 165 atoms, with no surface and no hydrogen of their own. They're fully oxidised (Ga at +3, Sn at +4, Zn at +2), so no cation dopes them, and they have no carriers. A learned potential cooled each from a melt, at 30 K/ps from 1,900 to 700 K, at no pressure. Its cations began mixed at random, and cells so small can't show whether they would separate. r²SCAN relaxed the cells to zero pressure, though a cube keeps a shear stress, mostly of 1 to 2 GPa, and aged them: it put a vacancy (neutral, and +2) or a proton at each O, or a hydride beside each metal atom, relaxed, undid that and relaxed again, and kept forms that were over 0.04 eV lower with no O–O or metal–metal bond. A wider search can still find lower ones. A sputtered or ALD film isn't made so, and its structure may differ.", "known_errors": "A random sample of defects was repeated, across some tens of amorphous oxides of In or Sn with various other cations. At the same structures, 34 r²SCAN levels differed in VASP by 0.03 eV, and 70 formation energies by 0.05 (root mean squares; 2 and 4% of the gap). From each method's conduction edge, 136 levels lay on average 0.53 eV higher in r²SCAN than in the RPA with G₀W₀'s edge, and 0.38 higher in HSE06 (20 and 14% of G₀W₀'s gap). DD-PBE0's and HISS's differed from the RPA's by 2 and 4% of it (root mean squares), though their gaps are 19 and 23% wider. None of those was a one-electron level, or that of a hydroxyl's own search. At 16 sites in ten oxides with other cations than In, Ga and Zn, about 50% more starts were added to r²SCAN's search for a hydroxyl at −1. Fourteen kept their energy within 0.05 eV. One came out 0.09 eV higher, and one 0.74 lower, which lowers its level by about a third of r²SCAN's gap. The following tests are of the same methods in amorphous In–Ga–Zn oxides. At 34 sites r²SCAN's search was repeated with twice the effort and another seed. Of their 60 forms, 49 kept their energy within 0.05 eV. Seven came out lower, by up to 0.4 eV (about 30% of r²SCAN's gap), and four higher, by up to 0.75. Forms in five compositions were relaxed again in cells eight times as large, in r²SCAN at the lower cutoff and with no new search. Some bare vacancies then gave their electrons to the band, and fell by 0.4 to 1.5 eV (30% of r²SCAN's gap or more), so the small cell can hold forms that a film wouldn't. They were all three neutral ones whose filled level lay within 0.3 eV of the conduction edge, three of 13 from there to 0.7, and seven of nine at +1 within 0.6, but none of 13 deeper forms. With electrons kept at the defect, 39 levels moved by 0.05 eV (root mean square; 4% of that gap), and 81 formation energies by 0.06, but 20 others, in which more than five atoms move over 0.5 Å, by 0.18 (15%). Those tests were made before the hydroxyl was searched at −1. With about twice the starts its energy stayed within 0.05 eV at 17 of 24 sites, fell at six, by up to 0.3 eV (about 25% of r²SCAN's gap), and rose at one, by 0.4. A site then also starts from the whole cell's other minima, which lowered about one in eight, by a median of 0.3 eV and up to 1.2. Others may be missed by as much. In cells eight times as large, 20 forms with two electrons trapped beside one H were relaxed again too. Five of the nine whose filled level lay over r²SCAN's conduction edge or within 0.3 eV of it gave them to the band, but none of 11 deeper ones. With their electrons kept, their levels moved by 0.05 eV (root mean square; 3% of r²SCAN's gap). With the hydroxyl, 13 r²SCAN levels differed in VASP by 0.02 eV (2% of the gap), and 11 lay on average 0.57 eV over the RPA's, HSE06's 0.36 over, DD-PBE0's 0.04 under and HISS's 0.06 over (19, 12, 1 and 2% of G₀W₀'s gap). The correction for images puts its whole charge at the H, which by a model of two point charges lowers its level by about 0.02 eV.", "lab_check": "Nothing that this method gives for defects in this film has been checked against measurements. Against six measured amorphous oxides with Sn or Mg, HSE06's gaps were on average 31% too narrow, and HISS's and DD-PBE0's 12 and 15% off (root mean squares). What follows is of the same method in oxides of In, Ga and Zn alone. We found no measured thermodynamic level or formation energy of this defect in an amorphous film, so those and their trends with composition are unchecked. r²SCAN and HSE06 make H a shallow donor in crystalline ZnO, In₂O₃ and β-Ga₂O₃, as H or muonium is observed to be, while DD-PBE0 and HISS put its (+1/−1) level 0.3 eV under β-Ga₂O₃'s conduction edge. In dense amorphous InGaZnO₄ each method makes the lowest H⁺ stabler than the lowest H⁻ up to the conduction edge, in all eight cells, and in HSE06 no neutral atom was stable at any of 58 sites, as measured carriers and muons imply. A hydroxyl beside two trapped electrons, which was searched after that check, is stabler than the cell's lowest H⁺ at the edge in one of them in DD-PBE0 and HISS, and in none in r²SCAN or HSE06. With no bar set, H⁻'s filled level there (at the 50 or so sites where it stood out from the valence band) was on average 27% shallower in HSE06 than a measured state that grows with H but may be OH's, and 3 to 6% deeper in HISS and DD-PBE0. Five of hydrogen's harmonic wavenumbers in crystalline ZnO and In₂O₃ were 5.3% from measured ones in r²SCAN (root mean square, with the stretches' anharmonicity taken out), which just misses our bar of 5%. HSE06's gap of amorphous InGaZnO₄ is 21% under measured ones, and DD-PBE0's and HISS's are 8 to 9% over.", "cell": {"atoms": "Ga10 Sn20 Zn40 O95", "side_Å": 12.61, "film's_density_g/cm³": 5.86}, "site": "cell 2, site 145, an O that was chosen at random, apart from its cell's others", "cell's_gap_eV": {"r²SCAN": 1.33, "HSE06": 2.46, "DD-PBE0": 3.4, "HISS": 3.36, "HSE06, relaxed": 2.55}, "calculated_static_permittivity_in_the_correction": 13.1, "charges": [{"charge": "+1", "starting_structures": "57, of which 10 went to another place or bonding", "hydrogen_is": "a hydroxyl", "hydrogen": [{"nearest_O_Å": 0.97, "next_O_Å": 2.12, "between_those_O_Å": 2.65, "nearest_O's_metals": "Sn at 2.01 Å (6 O), Zn at 2.05 Å (5 O)", "Bader_charge_e": 0.6}], "from_the_chosen_site_Å": 3.91, "film's_change": {"furthest_move": "O by 0.40 Å", "bonds_broken": "1 Ga–O"}, "atoms_within_3.5_Å_xyz": "H 0.00 0.00 0.00; O 0.80 -0.53 -0.13; O -1.30 -0.86 1.44; Zn 0.44 -1.95 1.30; Sn 1.09 -0.84 -2.09; O -0.37 0.71 -2.45; O -2.14 1.52 -0.55; Zn -2.78 -0.15 0.43; Zn 0.80 3.08 0.21; O 2.78 0.22 1.58; O -0.52 -2.10 -2.44; O 2.29 2.28 -0.61; Zn -1.75 -2.67 -0.96; O -0.42 -3.32 0.24; Sn -0.87 -0.25 3.23; Zn -1.98 -0.42 -2.68; Ga 3.29 0.76 -0.17; Ga -1.41 2.39 -2.01", "H's_wavenumbers_cm⁻¹": [3665, 938, 621], "formation_energy_eV": {"r²SCAN": -1.12, "HSE06": -1.0, "DD-PBE0": -0.63, "HISS": -0.78, "HSE06, relaxed": -0.93}, "of_which_the_images'_correction_in_r²SCAN_eV": 0.11, "to_add_for_a_free_energy_eV": {"for its H, against 0.05 bar of H₂": {"100 °C": 0.44, "250 °C": 0.56}}}, {"charge": "0", "searched_without": "any start from the hydroxyl beside trapped electrons, which with one electron may be a form too, and the lowest", "starting_structures": "2, of which 1 trapped their charge elsewhere in the film and 1 gave electrons to the conduction band", "no_form": "r²SCAN found none here, and the hybrids weren't tried."}, {"charge": "−1", "searched_as": "H⁻ on metal", "starting_structures": "43, of which 11 went to another place or bonding and 17 gave electrons to the conduction band", "hydrogen_is": "H on metal", "hydrogen": [{"nearest_O_Å": 2.625, "its_metals": "Sn at 1.80 Å (5 O), Zn at 1.86 Å (3 O)", "Bader_charge_e": -0.43}], "from_the_chosen_site_Å": 3.18, "film's_change": {"furthest_move": "O by 2.54 Å", "move_over_0.5_Å": "2 O, 4 Zn and 1 Sn", "bonds_broken": "1 Ga–O, 2 Sn–O and 4 Zn–O", "bonds_made": "2 Sn–O and 3 Zn–O"}, "atoms_within_3.5_Å_xyz": "H 0.00 0.00 0.00; Sn 1.57 0.87 -0.14; Zn -0.69 -1.70 0.32; O -2.35 -0.03 -1.17; O 1.00 -2.49 -0.14; O 1.23 2.00 1.51; Zn -2.62 0.91 0.45; O -1.21 -1.25 2.30; Zn -0.87 0.63 2.75; O 1.22 2.04 -1.75; O 2.41 -0.35 -1.69; O 2.79 -0.21 1.15; O -1.57 2.11 1.57; Ga -1.69 1.08 -2.48; O -0.33 0.21 -3.31; O -2.54 -2.34 0.42", "H's_wavenumbers_cm⁻¹": [1606, 804, 655], "formation_energy_eV": {"r²SCAN": 1.06, "HSE06": 0.89, "DD-PBE0": 0.47, "HISS": 0.42, "HSE06, relaxed": 0.85}, "of_which_the_images'_correction_in_r²SCAN_eV": 0.1}, {"charge": "−1", "searched_as": "a hydroxyl beside two trapped electrons", "starting_structures": "125, of which 29 went to another place or bonding, 47 gave electrons to the conduction band and 9 trapped their charge elsewhere in the film, but the structure given came from the searches for H⁻ and its hops", "hydrogen_is": "a hydroxyl", "hydrogen": [{"nearest_O_Å": 0.988, "next_O_Å": 1.69, "between_those_O_Å": 2.64, "nearest_O's_metals": "Zn at 2.01 Å (4 O), Zn at 2.04 Å (5 O), Sn at 2.24 Å (6 O)", "Bader_charge_e": 0.61}], "trapped_electrons": {"of_the_highest_filled_level": "Sn with 4 O has 32% (and gains 1.05 e)"}, "from_the_chosen_site_Å": 0.96, "film's_change": {"furthest_move": "O by 1.50 Å", "move_over_0.5_Å": "1 O", "bonds_broken": "1 Ga–O and 1 Sn–O", "bonds_made": "1 Zn–O"}, "atoms_within_3.5_Å_xyz": "H 0.00 0.00 0.00; O 0.61 -0.26 -0.73; O -1.28 0.71 0.84; Zn -1.50 1.07 -1.30; Zn -0.43 -1.58 -1.89; Zn -1.69 -1.35 1.27; O 0.09 -1.40 2.11; Zn 1.84 -1.74 -0.16; O 1.99 0.64 1.51; Sn 2.27 1.21 -0.40; Sn 0.20 0.60 2.69; O -1.40 -2.52 -0.33; O -2.15 -0.59 -1.97; O 1.18 2.89 -0.42; O -0.56 2.32 -2.35; O 3.37 -0.47 -0.77", "H's_wavenumbers_cm⁻¹": [3232, 1131, 915], "trapped_electrons'_Kohn–Sham_level_eV": {"r²SCAN": -0.45, "HSE06": -1.1, "DD-PBE0": -1.95, "HISS": -1.64, "HSE06, relaxed": -1.16}, "formation_energy_eV": {"r²SCAN": 0.39, "HSE06": 0.0, "DD-PBE0": -0.43, "HISS": -0.46, "HSE06, relaxed": -0.04}, "of_which_the_images'_correction_in_r²SCAN_eV": 0.03, "to_add_for_a_free_energy_eV": {"for its H, against 0.05 bar of H₂": {"100 °C": 0.44}}, "relaxed_at_+1,_in_r²SCAN_at_the_lower_cutoff": {"over_the_form_given_at_+1_eV": 0.67, "film's_furthest_atom_from_its_first_place_Å": 0.47}}], "level_(+1/−1)_from_the_conduction_edge_eV": {"r²SCAN": 0.75, "HSE06": 0.5, "DD-PBE0": 0.1, "HISS": 0.16, "HSE06, relaxed": 0.45}, "that_level_with_each_form_at_−1_eV": {"searched as H⁻ on metal": {"r²SCAN": 1.09, "HSE06": 0.95, "DD-PBE0": 0.55, "HISS": 0.6, "HSE06, relaxed": 0.89}, "searched as a hydroxyl beside two trapped electrons": {"r²SCAN": 0.75, "HSE06": 0.5, "DD-PBE0": 0.1, "HISS": 0.16, "HSE06, relaxed": 0.45}}, "stable_charge_at_the_conduction_edge,_before_any_hop": {"r²SCAN": "+1", "HSE06": "+1", "DD-PBE0": "+1", "HISS": "+1", "HSE06, relaxed": "+1"}, "those_methods_agree_on_it": true, "notes": ["At charge +1, it settled outside the places or the bonding that were searched, and the values are for where it went.", "In the first form at −1, the film doesn't go back once the defect is undone, but in r²SCAN stays 1.44 eV over where it began."], "note_on_the_runs": "A run of rough relaxations has up to four, with the time of all and the steps of the longest.", "run_times": ["rough r²SCAN relaxations of a search, in our DFT code, 68 runs (165 to 166 atoms): 55 to 3,260 s each on 4 vCPUs (AMD EPYC, Intel Xeon).", "relaxations with a learned potential, and not DFT, 2 runs (166 atoms): 5 to 6 s each on one shared H100.", "r²SCAN relaxation and single point, in our DFT code, 5 runs (165 to 166 atoms): 220 to 752 s each on 8 vCPUs (Intel Xeon).", "single points in HSE06, DD-PBE0, HISS, with the search for lower states, in our DFT code, 3 runs (165 to 166 atoms): 617 to 1,350 s each on 16 vCPUs (AMD EPYC, Intel Xeon).", "HSE06 relaxation and single point, in our DFT code, 3 runs (165 to 166 atoms): 655 to 1,438 s each on 16 vCPUs (AMD EPYC, Intel Xeon).", "r²SCAN force constants by finite differences, in our DFT code, 3 runs (166 atoms): 230 to 1,120 s each on 8 vCPUs (Intel Xeon).", "the molecule H₂ in each method, in our DFT code (2 atoms): 149 s on 8 vCPUs (AMD EPYC).", "single points in HSE06, DD-PBE0, HISS, with the search for lower states, in our DFT code (166 atoms): 48 s on one H100.", "HSE06 relaxation and single point, in our DFT code (166 atoms): 39 s on one H100.", "single points in r²SCAN, HSE06, DD-PBE0, HISS, with the search for lower states, in our DFT code (165 atoms): 2,323 s on 32 vCPUs (AMD EPYC).", "single points in HSE06, with the search for lower states, in our DFT code (165 atoms): 35 s on one H100."]}